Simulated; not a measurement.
{"formula": "MgZrO3", "space_group": "R3c", "property": "Seebeck coefficient against doping and temperature", "of": {"carriers": "electrons"}, "method": {"name": "Boltzmann equation at a constant relaxation time, on HSE06's bands with spin–orbit coupling, as our own script fitted them to its levels and r²SCAN's", "program": "The DFT code and BoltzTraP2 26.3.1", "known_error": "In our only tests with gaps over 1 eV in r²SCAN, on three oxides and TiCoSb, whose gaps reach 2.2 eV, it fell short of all 14 measured coefficients, typically by a third."}, "notes": ["BoltzTraP2 interpolated the bands from 229 k-points that symmetry leaves distinct, and misses further points near the edges by about 1 meV.", "Each mass is that of one parabolic band with as many electrons and the same conductivity or Seebeck coefficient.", "The values without an axis are for grains of all orientations side by side.", "While one sign of carrier conducts, the coefficient depends on how the relaxation time changes with energy, and not on its length. The second set of values has scattering in proportion to the density of states, which in doped crystals missed measurements by more, nearly always falling short, and sometimes had the wrong sign.", "Doping only moves the Fermi level in the static crystal's bands, which is crude at 10²¹ per cm³. Phonon drag and polarons are left out, and whether the crystal can be so doped or so heated isn't calculated.", "The remaining notes are on the crystal's structure and ground state.", "The gap in r²SCAN is typically 20 to 30% too narrow, by our tests."], "caution": "Some of these results are doubtful; see the notes after them.", "structure": {"cell": {"a": 5.288, "c": 14.237}, "sites": [["Mg", "6a", 0, 0, 0], ["Zr", "6a", 0, 0, 0.2119], ["O", "18b", 0.0326, 0.3642, 0.2724]], "relaxed_in": "r²SCAN", "starting_structure": "a calculated one from the Alexandria database"}, "values": {"net_doping_per_cm3": [1e+18, 1e+19, 1e+20, 1e+21], "seebeck_coefficient_microvolt_per_K": {"300 K": [-750, -552, -355, -167], "600 K": [-825, -626, -428, -232], "900 K": [-860, -661, -463, -265]}, "seebeck_coefficient_with_scattering_by_density_of_states_microvolt_per_K": {"300 K": [-688, -490, -296, -133], "600 K": [-792, -593, -396, -207], "900 K": [-841, -643, -445, -250]}, "seebeck_coefficient_by_axis_microvolt_per_K": {"a": {"300 K": [-755, -556, -360, -171], "600 K": [-826, -628, -430, -234], "900 K": [-861, -663, -464, -266]}, "c": {"300 K": [-739, -541, -344, -157], "600 K": [-820, -621, -423, -229], "900 K": [-856, -658, -460, -262]}}, "conductivity_over_relaxation_time_1e18_per_ohm_m_s": {"300 K": [0.014, 0.14, 1.4, 13], "600 K": [0.012, 0.12, 1.2, 11], "900 K": [0.01, 0.1, 1.0, 10]}, "conductivity_over_relaxation_time_by_axis_1e18_per_ohm_m_s": {"a": {"300 K": [0.015, 0.15, 1.5, 14], "600 K": [0.013, 0.13, 1.3, 12], "900 K": [0.011, 0.11, 1.1, 11]}, "c": {"300 K": [0.012, 0.12, 1.2, 10], "600 K": [0.0092, 0.092, 0.92, 8.8], "900 K": [0.008, 0.08, 0.79, 7.7]}}, "fermi_level_above_the_conduction_band_bottom_eV": {"300 K": [-0.16, -0.1, -0.04, 0.03], "600 K": [-0.38, -0.26, -0.14, -0.01], "900 K": [-0.62, -0.44, -0.26, -0.07]}, "conductivity_mass_in_electron_masses": {"300 K": [2.0, 2.0, 2.0, 2.2], "600 K": [2.4, 2.4, 2.4, 2.5], "900 K": [2.7, 2.7, 2.8, 2.8]}, "seebeck_mass_in_electron_masses": {"300 K": [7.3, 7.3, 7.3, 7.2], "600 K": [6.5, 6.5, 6.5, 6.3], "900 K": [5.7, 5.7, 5.7, 5.5]}, "highest_power_factor_over_relaxation_time_1e10_W_per_m_K2_s": {"300 K": 36, "600 K": 61, "900 K": 70}, "doping_at_that_power_factor_per_cm3": {"300 K": 1e+21, "600 K": 1e+21, "900 K": 1e+21}, "seebeck_coefficient_at_that_power_factor_microvolt_per_K": {"300 K": -167, "600 K": -232, "900 K": -265}, "gap_of_these_bands_eV": 6.44}, "ground_state": {"method": "r²SCAN", "program": "dft", "energy_above_hull_meV_per_atom": 48, "magnetic_order": "none"}, "notes_on_the_results": {"notes": ["The bands are r²SCAN's, corrected by a fit to HSE06's own levels at 46 k-points. Near the edges the fit misses a point that is left out of it by about 2 meV, on average.", "The bands have a gap of 6.44 eV, against a gap of 5.30 eV in r²SCAN with spin–orbit coupling.", "Within 0.3 eV of their bottom, the conduction bands have minima at a point near k = (0.32, 0.31, 0.01) (6 valleys, in one spin–orbit branch), at a point near k = (0.36, 0.26, 0.06) (6 valleys, in one spin–orbit branch, 0.02 eV higher) and at a point near k = (0.39, 0.21, 0.5) (6 valleys, 0.11 eV higher). Here k is in the reciprocal axes of the conventional cell. Valleys with a barrier of under 15 meV between them count as one. Where the coupling parts the spins, a valley that is named for a point may lie beside it.", "The highest power factor is sought among the dopings of 10¹⁷ to 10²¹ per cm³ that give the coefficient the carriers' own sign, and leave the Fermi level within 0.5 eV of the gap. At 300, 600 and 900 K it is still rising at one of those limits.", "The remaining notes are on the crystal's structure and ground state.", "Learned potentials relaxed some other structures of this formula and put them higher, and DFT didn't calculate them, so one may still be lower."]}, "run_times": {"this_property": ["r²SCAN+SOC single point with band energies, 4 runs (10 atoms, 108 k-points): from 9 s (bands at 44 k-points) to 19 s (bands at 36 k-points) on 16 vCPUs, summing to 58 s.", "r²SCAN+SOC single point with band energies, 2 runs (10 atoms, 108 k-points): 35 s (bands at 10 k-points) and 36 s (bands at 5 k-points) on 4 vCPUs.", "Gaussian-process model of a hybrid's correction to the bands, 3 runs: 2 to 4 s each on 4 vCPUs (Intel Xeon), summing to 8 s.", "HSE06+SOC single point with band energies, 2 runs (10 atoms, 50 k-points, light settings): 55 s (bands at 16 k-points) and 78 s (bands at 20 k-points) on 16 vCPUs (AMD EPYC).", "BoltzTraP2, band interpolation and Boltzmann transport (10 atoms, 26 bands, 229 irreducible k-points): 19 s on 4 vCPUs (Intel Xeon).", "BoltzTraP2, band interpolation and search for valleys (10 atoms, 26 bands, 229 irreducible k-points): 5 s on 4 vCPUs (Intel Xeon).", "Together these used 58 vCPU-minutes."]}}